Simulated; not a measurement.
{"formula": "SrCrP2O7", "space_group": "P2_1/c", "property": "surface energy and band edges", "of": {"face": "(0 1 1)", "termination": "Sr, with half a plane of O at 0.47 Å, Cr at 0.68 Å and O at 1.02 Å beneath it as cut"}, "method": {"name": "r²SCAN+U (U = 1 eV on Cr) on a slab, with HSE06 for the band edges that are marked so", "program": "dft", "known_error": "Magnets with a gap are untested, and on ten faces of other crystals ionisation energies were on average 0.8 eV too low in r²SCAN and 0.4 eV off in HSE06, and up to 1.7 and 1.1 too low. No slab in those tests had a U."}, "notes": ["The slab was started in the crystal's magnetic order, and no other was tried at the face.", "The band edges are the crystal's own, and leave out the face's states in the gap.", "The moments are sizes, for each element's outermost atoms, however deep those lie. Each is within a sphere whose radius is about 0.4 of its atom's shortest bond, so a change in that bond at the face changes the value by that alone.", "The cut isn't flat, but goes round some atoms.", "The cut breaks 9.8 Sr–O (2.54 to 2.85 Å) and 7.3 Cr–O (2.05 to 2.10 Å) bonds per nm², for the two new faces together.", "The slab is bare and stoichiometric. A learned potential (PET-OMat) chose its cut and starting positions, from which r²SCAN+U relaxed it, with its middle held. A reconstruction may have been missed.", "The remaining notes are on the crystal's structure and ground state.", "In our tests on oxides, the gap in r²SCAN with a U missed measured ones by 0.5 eV on average, and was about as often too wide as too narrow.", "r²SCAN+U can choose the wrong magnetic order, or give one to a crystal that really has none."], "caution": "Some of these results are doubtful; see the notes after them.", "structure": {"cell": {"a": 5.441, "b": 8.302, "c": 13.639, "beta": 113.18}, "sites": [["Sr", "4e", 0.0081, 0.1574, 0.2215], ["Cr", "4e", 0.3206, 0.6448, 0.6108], ["P", "4e", 0.3285, 0.1973, 0.0141], ["P", "4e", 0.4072, 0.0389, 0.6612], ["O", "4e", 0.1244, 0.1815, 0.9013], ["O", "4e", 0.1842, 0.0616, 0.6995], ["O", "4e", 0.2577, 0.099, 0.0948], ["O", "4e", 0.3149, 0.1165, 0.5448], ["O", "4e", 0.3337, 0.6237, 0.7663], ["O", "4e", 0.3822, 0.6645, 0.472], ["O", "4e", 0.4748, 0.6351, 0.1498]], "relaxed_in": "r²SCAN+U (U = 1 eV on Cr)", "starting_structure": "a measured one from the Crystallography Open Database", "slab": {"atoms": 264, "thickness_A": 20.8, "surface_cell": {"a": 10.88, "b": 15.97, "gamma": 70.4}}}, "values": {"surface_energy_J_per_m2": 0.78, "ionisation_energy_eV": 3.77, "electron_affinity_eV": 1.07, "ionisation_energy_hse06_eV": 4.59, "electron_affinity_hse06_eV": 0.04, "gap_at_face_eV": 2.42, "empty_surface_states_below_conduction_bottom_eV": 0.28, "tensile_surface_stress_averaged_over_directions_N_per_m": 0.2, "outer_atoms_move_out_from_slab_middle_A": {"Sr": -0.55}, "moment_within_spheres_of_topmost_atoms_μB": {"Cr": 2.99}, "their_moment_within_spheres_in_the_crystal_μB": {"Cr": 3.08}}, "ground_state": {"method": "r²SCAN+U", "program": "dft", "energy_above_hull_meV_per_atom": 0, "magnetic_order": "antiferromagnetic"}, "notes_on_the_results": {"notes": ["The lowest of the face's empty states lies only 1.35 eV under the vacuum level, and so may reach well outside the face.", "In HSE06 the crystal and the slab may have their open shells in different states, so its band edges are less sure.", "In the slab's middle, the orbitals that have a U started from the crystal's own filling. Near its faces they went on from a thinner slab's, which had started from that too. The free atoms were slightly shaken. Some or all of the outer Cr ions ended in another filling than the crystal's. The outer ions' other fillings weren't searched, and one may lie lower."]}, "run_times": {"this_property": ["The learned potential PET-OMat, first guess at the structure, which DFT may not use (88 atoms): 20 s on 4 vCPUs (AMD EPYC).", "The learned potential PET-OMat, screening and relaxations of candidate slabs, 5 runs: from 9 s (at most 96 atoms) to 15 min (at most 200 atoms, 7 faces) on 16 vCPUs (AMD EPYC), summing to 38 min.", "r²SCAN+U relaxation in a fixed cell, 8 runs (spin-polarised): from 2.0 min (88 atoms, 12 k-points, 6 steps) to 19 min (264 atoms, 4 k-points, cell with vacuum, 13 steps) on 16 vCPUs (AMD EPYC), summing to 50 min.", "r²SCAN+U relaxation in a fixed cell (264 atoms, 4 k-points, spin-polarised, cell with vacuum, 7 steps): 8.2 min on 32 vCPUs (AMD EPYC).", "r²SCAN+U single point, 12 runs (spin-polarised): from 29 s (88 atoms, 12 k-points) to 12 min (264 atoms, 4 k-points, cell with vacuum) on 16 vCPUs (AMD EPYC), summing to 42 min.", "r²SCAN+U single point with band energies, 4 runs (spin-polarised): from 20 s (88 atoms, 9 k-points, bands at 1 k-point) to 28 min (264 atoms, 6 k-points, bands at 17 k-points, cell with vacuum) on 16 vCPUs (AMD EPYC), summing to 64 min.", "HSE06 single point with band energies (88 atoms, 6 k-points, bands at 1 k-point, spin-polarised): 1.8 min on 32 vCPUs (AMD EPYC).", "HSE06 single point, 3 runs (spin-polarised, cell with vacuum): from 77 min (88 atoms, 4 k-points) to 4.0 h (176 atoms, 2 k-points) on 32 vCPUs, summing to 7.1 h.", "Together these used 283 vCPU-hours.", "These runs were for 3 cuts of its faces together."]}}